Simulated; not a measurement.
{"formula": "LaAuBi", "space_group": "C2/m", "property": "orbital make-up of the electronic states", "method": {"name": "r²SCAN+rVV10, with Löwdin's projections of the states", "program": "our DFT code", "known_error": "In our tests on 61 crystals, our DFT code and VASP agreed within 0.05 eV on a centre and 1 point on a share nine times in ten, but another choice of orbitals often changes a share by 10 to 60% of itself, and typically moves a centre by 0.1 eV, or by 0.3 for an early metal's d and 0.7 for a metal's p."}, "notes": ["Our DFT code projects the states on free atoms' orbitals, made orthogonal by Löwdin's method, and our own script averages over energy, so counts and shares are approximate.", "A shell's centre is the mean energy of the middle 80% of its filled states, over all its element's atoms, and its marks are the means around their 10% and 90% points. Its count includes its share of the bonds, so a formally empty shell has one too.", "Energies are from the Fermi level, and states are counted down to −12 eV, or −17 for La 5d, Bi 6s and Bi 6p. A shell may have gaps between its marks, so its centre is a mean and needn't be a level. Weight in a distant band can pull a mark far out, and the centre too.", "Densities of states are of both spins, and are converged to about 5%, except beside narrow peaks and in dips. Those at the Fermi level are averaged over about 0.1 eV, so beside a steep edge they take in its tail.", "The rest of the states lies in shells that aren't named, such as most elements' outer s, or in no orbital, as between the atoms. Most metals' empty p shells aren't projected on, so their neighbours' counts and shares take in part of that weight.", "The d shell of La is wide enough to take in part of the neighbours' states, so its weight in the filled states and at the Fermi level can be too high.", "The f shell of La is empty in the free atom, so its count is mixed in from other states, and its weight in the filled states and at the Fermi level depends much on the projection.", "These states are calculated without spin–orbit coupling, which would split Au 5d and Bi 6p."], "caution": "The crystal's structure or ground state is in some doubt; see the notes after the results.", "structure": {"cell": {"a": 12.055, "b": 4.541, "c": 7.638, "beta": 127.62}, "sites": [["La", "4i", 0.0449, 0, 0.2873], ["Au", "4i", 0.362, 0, 0.9152], ["Bi", "4i", 0.3206, 0, 0.2846]], "relaxed_in": "r²SCAN+rVV10", "starting_structure": "a calculated one from the Alexandria database"}, "values": {"filled_shells": {"La 5d": {"electrons_per_atom": 2.1, "centre_eV": -2.71, "lower_mark_eV": null, "upper_mark_eV": -0.7}, "La 4f": {"electrons_per_atom": 0.2, "centre_eV": -2.01, "lower_mark_eV": -5.3, "upper_mark_eV": -0.5}, "Au 5d": {"electrons_per_atom": 9.6, "centre_eV": -4.96, "lower_mark_eV": -5.8, "upper_mark_eV": -3.6}, "Bi 6s": {"electrons_per_atom": 1.7, "centre_eV": -11.29, "lower_mark_eV": -11.9, "upper_mark_eV": -7.2}, "Bi 6p": {"electrons_per_atom": 3.6, "centre_eV": -2.78, "lower_mark_eV": -5.6, "upper_mark_eV": -1.0}}, "states_at_the_fermi_level_per_eV_per_atom": 0.33, "mean_states_per_eV_per_atom_in_ranges_from_the_fermi_level": {"−1.5 to 0 eV": 0.46, "−0.3 to 0 eV": 0.19, "0 to 0.3 eV": 0.63, "0 to 1.5 eV": 0.97}, "shares_at_the_fermi_level_percent": {"La 5d": 68, "Bi 6p": 12, "Au 5d": 5, "La 4f": 5, "Bi 6s": 1, "the rest": 9}, "states_at_the_fermi_level_per_eV_per_atom_of_its_element": {"La 5d": 0.67, "La 4f": 0.049, "Au 5d": 0.053, "Bi 6s": 0.01, "Bi 6p": 0.11}}, "ground_state": {"method": "r²SCAN+rVV10", "program": "our DFT code", "energy_above_hull_meV_per_atom": 109, "magnetic_order": "none"}, "notes_on_the_results": {"notes": ["Part of La 5d lies far down, among the s bands, which pull its lower mark down to −7.4 eV, so that isn't given as a value.", "Within 1.5 eV of the Fermi level the density of states, per eV and atom and averaged over about 0.1 eV, is highest (3.89) at the upper end of that range. Within 1.5 eV of the Fermi level it is lowest (0.17) at −0.25 eV.", "The remaining notes are on the crystal's structure and ground state.", "Another structure of this formula, one built by analogy with a form of LaAuSb, in space group P6_3/mmc, lies 78 meV per atom below the crystal."]}, "run_times": {"this_property": ["Our DFT code, r²SCAN+rVV10 single point with density of states (6 atoms, 9×9×9 k-mesh, 17×17×17 k-mesh for the density of states): 1.9 min on 16 vCPUs (Intel Xeon)."]}}